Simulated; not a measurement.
{"formula": "Sb2OS2", "space_group": "P4/nmm", "property": "refractive index and optical absorption", "method": {"name": "r²SCAN+rVV10 by independent particles, moved to HSE06's gap, without excitons, local fields, phonons or spin–orbit coupling", "program": "dft", "known_error": "In our tests on 54 crystals with direct gaps over 1.2 eV, it missed the refractive index measured below the gap by 3% on average, while Abbe numbers were about a quarter too high, and absorption near the edge was often only half the measured."}, "notes": ["Local fields would lower the index and the absorption most for light polarised perpendicular to its layers. In our tests on four layered semiconductors, that index less the one within the layers was 0.2 to 0.6 too high, so a large birefringence may be half the real one, and a small one many times too small or of the wrong sign. If p, d or f levels of Sb form a band edge, spin–orbit coupling mixes them, which can shrink the spread between polarisations.", "Coordinates of k are in the reciprocal axes of the conventional cell.", "The remaining notes are on the crystal's structure and ground state.", "The ground state's two gaps alone don't show whether spin–orbit coupling has inverted the bands.", "With spin–orbit coupling a gap in r²SCAN+rVV10 is usually too narrow, unless the bands are inverted, so it needn't be nearer the real one than the gap without."], "caution": "Some of these results are doubtful; see the notes after them.", "values": {"refractive_index_at_long_wavelengths": 5.29, "electronic_permittivity": 30.3, "refractive_index_at_589_nm": 3.02, "refractive_index_at_589_nm_by_polarisation": {"across c": 2.8, "along c": 3.47}, "birefringence_at_long_wavelengths": 3.211, "birefringence_at_589_nm": 0.668, "abbe_number": null, "onset_of_direct_absorption_at_1_per_μm_eV": 0.47, "onset_above_band_gap_eV": 0.0, "onset_of_direct_absorption_at_10_per_μm_eV": 0.53, "direct_absorption_at_589_nm_per_μm": 60, "efficiency_of_an_ideal_solar_cell_0.5_μm_thick_by_direct_absorption_percent": 13.0}, "measured": ["Measured on Sb2S2O (kermesite, P-1): refractive index 2.75 (at 589 nm, anisotropic crystal)."], "structure": {"origin_choice": 2, "cell": {"a": 3.836, "c": 13.536}, "sites": [["Sb", "2c", 0.25, 0.25, 0.09], ["Sb", "2c", 0.25, 0.25, 0.6355], ["O", "2a", 0.75, 0.25, 0], ["S", "2c", 0.25, 0.25, 0.3837], ["S", "2c", 0.25, 0.25, 0.8133]], "relaxed_in": "r²SCAN+rVV10", "starting_structure": "a guess, made by putting other elements into another crystal's structure, and relaxing or resizing it with learned potentials"}, "ground_state": {"method": "r²SCAN+rVV10", "program": "dft", "energy_above_hull_meV_per_atom": 69, "magnetic_order": "none"}, "notes_on_the_results": {"notes": ["Every transition is moved up by 0.15 eV, which makes the least direct gap 0.47 eV, as in HSE06. That is also its band gap.", "The transition across r²SCAN+rVV10's least direct gap, at a point near k = (0.48, 0, 0.43), is allowed: its Kane energy 2|p|²/m is 2.23 eV, as a mean over polarisations (3.3 across c and 0.00 along c). Another strong transition lies only 0.06 eV higher, and isn't counted.", "Some polarisation reaches 1 per μm at 0.47 eV, and at 1.60 eV all of them do, a spread of 1.13 eV. By axis, it is first reached at 0.47 eV across c and 1.60 eV along c.", "Up to 7 eV, the mean ε₂, smoothed by 0.1 eV, has peaks of 24 at 0.6 eV, 31 at 1.8 eV, 12 at 3.4 eV and 14 at 5.4 eV.", "Light of 589 nm lies above the direct gap, so the index there is the real part of a complex one, which we haven't tested and which can change fast with the wavelength. The mean index doesn't rise from 656 nm to 486, where it is 4.32 and 2.89, so it has no Abbe number.", "The mean indices, the absorption, its onsets and the efficiency are from n and k averaged over the three principal polarisations, whose permittivities are the eigenvalues of the complex tensor. The electronic permittivity is the mean of those eigenvalues in the static limit, and so needn't be the mean index squared. At 589 nm the three polarisations have indices of 2.80, 2.80 and 3.47, and coefficients 4πk/λ of 84, 84 and 13 per μm. Where the polarisations differ much, a real film or powder can be far from their mean, depending on its grains' size and orientation. Strong transitions at lower photon energies push at least one polarisation's ε₁ near or below zero there. Local fields and those transitions' lifetimes would move and weaken that resonance, so the values at this wavelength are only rough.", "Sunlight (AM1.5G) offers 66.8 mA/cm² above the band gap of 0.47 eV, of which a film 500 nm thick on a mirror, with no reflection at its front, absorbs 66.8. With only the radiative loss of a perfect absorber with that gap, a film's efficiency would be 13.0%.", "Spin–orbit coupling, which is left out, narrows the least direct gap by 0.18 eV, and may move the onsets by as much. A solar cell's efficiency could be far from this one.", "Spin–orbit coupling may invert these bands, which would make this spectrum's edge false.", "The onsets share the error of HSE06's gap. In our tests on 27 semiconductors to which it gave under 1 eV, HSE06 missed the measured gap by 0.2 eV on average.", "The remaining notes are on the crystal's structure and ground state.", "The crystal lies 69 meV per atom above another structure of this formula, a measured one (COD 9009342) in space group P-1.", "In r²SCAN+rVV10, a gap as narrow as this crystal's is often half the real one, or less."]}, "run_times": {"this_property": ["HSE06 single point with band energies (10 atoms, 98 k-points, bands at 5 k-points): 12 s on 16 vCPUs (AMD EPYC).", "r²SCAN+rVV10 single point with independent-particle optics (10 atoms, 243 k-points, 87 bands, k·p interpolation between the k-points): 28 s on 4 vCPUs (AMD EPYC).", "r²SCAN+rVV10 single point with independent-particle optics (10 atoms, 243 k-points, 1 k-point for the optics, 13 empty bands): 14 s on 4 vCPUs (AMD EPYC).", "Together these used 6.0 vCPU-minutes."]}}